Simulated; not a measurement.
{"formula": "Tl3VSe4", "space_group": "I-43m", "property": "surface energy and band edges", "of": {"face": "(3 1 0)", "terminations": ["half a plane of Se, with 2 Tl at 0.44 Å, half a plane of Se at 0.83 Å and TlV at 1.67 Å beneath it as cut", "half a plane of Se, with half a plane of Se at 0.83 Å and TlV at 1.66 Å beneath it as cut"]}, "method": {"name": "r²SCAN+rVV10 on a slab", "program": "dft"}, "notes": ["The cut isn't flat, but goes round some atoms.", "The cut breaks 8.5 Tl–Se (3.16 Å) bonds per nm², for the two new faces together.", "The slab's two sides differ, so its energy and stress are their means, and any pair of numbers is in the order of the terminations.", "The slab is bare and stoichiometric. A learned potential (PET-OMat) chose its cut.", "The values leave out spin–orbit coupling.", "The remaining notes are on the crystal's structure and ground state.", "The gap in r²SCAN+rVV10 is typically 20 to 30% too narrow, by our tests."], "caution": "Some of these results are doubtful; see the notes after them.", "values": {"mean_surface_energy_J_per_m2": null, "ionisation_energy_eV": null, "electron_affinity_eV": null}, "structure": {"cell": {"a": 7.729}, "sites": [["Tl", "6b", 0, 0.5, 0.5], ["V", "2a", 0, 0, 0], ["Se", "8c", 0.1703, 0.1703, 0.1703]], "relaxed_in": "r²SCAN+rVV10", "starting_structure": "a calculated one from the Materials Project", "slab": {"atoms": 64, "thickness_A": 19.6, "surface_cell": {"a": 7.73, "b": 12.82, "gamma": 107.5}}}, "ground_state": {"method": "r²SCAN+rVV10", "program": "dft", "energy_above_hull_meV_per_atom": 0, "magnetic_order": "none"}, "notes_on_the_results": {"notes": ["As cut, the slab has an electric field inside, from a polar cut or from charge that passes between its sides, and it wasn't relaxed. Another termination of this face needn't have one. Such a field tilts a slab's levels, and makes its energy depend on its thickness. So its figures are unreliable, and none is given as a value."], "on_the_method": {"known_error": "None applies, since it gives no value."}}, "run_times": {"this_property": ["The learned potential PET-OMat, first guess at the structure, which DFT may not use (8 atoms): 7 s on 4 vCPUs (Intel Xeon).", "The learned potential PET-OMat, screening and relaxations of candidate slabs, 4 runs (at most 128 atoms): from 50 s to 3.5 min (both of those: 1 face) on 16 vCPUs (AMD EPYC), summing to 9.1 min.", "r²SCAN+rVV10 relaxation in a fixed cell, 2 runs (24 atoms, 9 k-points, cell with vacuum, 5 steps): 10 to 35 s each on 16 vCPUs.", "r²SCAN+rVV10 single point, 4 runs: from 7 s (8 atoms, 45 k-points) to 88 s (24 atoms, 9 k-points, cell with vacuum) on 4 vCPUs, summing to 2.1 min.", "r²SCAN+rVV10 relaxation in a fixed cell, 2 runs (9 k-points, cell with vacuum): 25 s (32 atoms, 5 steps) and 25 s (40 atoms, 4 steps) on 16 vCPUs (AMD EPYC).", "r²SCAN+rVV10 single point, 10 runs (cell with vacuum): from 16 s (40 atoms, 9 k-points) to 5.0 min (64 atoms, 36 k-points) on 16 vCPUs (AMD EPYC), summing to 23 min.", "r²SCAN+rVV10 single point, 6 runs: from 16 s (8 atoms, 60 k-points) to 3.2 min (8 atoms, 1,152 k-points) on 4 vCPUs, summing to 6.9 min.", "r²SCAN+rVV10 single point with band energies, 2 runs (9 k-points, cell with vacuum): 31 s (40 atoms, bands at 10 k-points) and 44 s (32 atoms, bands at 20 k-points) on 16 vCPUs (AMD EPYC).", "r²SCAN+rVV10 single point with band energies, 2 runs (8 atoms, bands at 1 k-point): 6 s (3×3×3 k-mesh) and 7 s (4×4×4 k-mesh) on 4 vCPUs (AMD EPYC).", "HSE06 single point (8 atoms, 4×4×4 k-mesh): 18 s on 16 vCPUs (Intel Xeon).", "HSE06 single point, 2 runs (24 atoms, 4 k-points, cell with vacuum): 27 to 30 s each on 16 vCPUs (AMD EPYC).", "Together these used 10 vCPU-hours.", "These runs were for 6 cuts of its faces together."]}}